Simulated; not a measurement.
{"formula": "C6H8Ag2N4O6S", "space_group": "P-1", "property": "surface energy and band edges", "of": {"face": "(1 0 0)", "termination": "H, with O (out of HO) at 0.22 Å, H (out of HO) at 0.55 Å and O at 0.87 Å beneath it as cut"}, "method": {"name": "r²SCAN+rVV10 on a slab, with HSE06 for the band edges that are marked so", "program": "dft", "known_error": "In our tests on ten faces, ionisation energies were on average 0.4 eV off in HSE06 and 0.8 in r²SCAN, and up to 1.1 and 1.7 too low (MgO), and seven faces' affinities 0.3 and 0.4 eV off on average, and up to 0.9 and 1.2; the surface energy is untested."}, "notes": ["The band edges are the crystal's own, and leave out the face's states in the gap.", "Layers, chains or molecules can stay where the learned potential left them, with forces under the limit, so the outer atoms' moves are unsure.", "The cut isn't flat, but goes round some atoms.", "The cut breaks only hydrogen bonds, 5.2 H···O (1.79 to 1.87 Å) per nm², for the two new faces together.", "The slab is bare and stoichiometric. A learned potential (PET-OMat) chose its cut and starting positions, from which r²SCAN+rVV10 relaxed it, with its middle held. A reconstruction may have been missed.", "The remaining notes are on the crystal's structure and ground state.", "r²SCAN+rVV10 puts Cu's and Ag's filled d levels too high, so such a compound's gap is typically 0.6 to 1.1 eV too narrow, and can close."], "caution": "Some of these results are doubtful; see the notes after them.", "structure": {"cell": {"a": 8.092, "b": 8.686, "c": 8.888, "alpha": 87.03, "beta": 74.15, "gamma": 66.77}, "sites": [["Ag", "2i", 0.0693, 0.205, 0.4467], ["Ag", "2i", 0.2628, 0.4594, 0.3817], ["C", "2i", 0.1247, 0.1968, 0.792], ["C", "2i", 0.1408, 0.1877, 0.0696], ["C", "2i", 0.1647, 0.2518, 0.9192], ["C", "2i", 0.2239, 0.3837, 0.8973], ["C", "2i", 0.2399, 0.4529, 0.7496], ["C", "2i", 0.2583, 0.4423, 0.026], ["O", "2i", 0.1174, 0.9404, 0.3293], ["O", "2i", 0.235, 0.8119, 0.9276], ["O", "2i", 0.2798, 0.7041, 0.4673], ["O", "2i", 0.3804, 0.699, 0.1833], ["O", "2i", 0.4315, 0.8855, 0.3454], ["O", "2i", 0.4783, 0.8416, 0.6512], ["N", "2i", 0.1375, 0.2697, 0.6588], ["N", "2i", 0.1682, 0.252, 0.1862], ["N", "2i", 0.1953, 0.3991, 0.6377], ["N", "2i", 0.2279, 0.3809, 0.1636], ["H", "2i", 0.0758, 0.0963, 0.8], ["H", "2i", 0.0954, 0.0853, 0.0952], ["H", "2i", 0.298, 0.7873, 0.0105], ["H", "2i", 0.2858, 0.5555, 0.7234], ["H", "2i", 0.306, 0.5436, 1.0168], ["H", "2i", 0.3248, 0.8207, 0.8319], ["H", "2i", 0.4473, 0.8532, 0.5511], ["H", "2i", 0.4764, 0.0704, 0.3426], ["S", "2i", 0.3021, 0.8086, 0.3293]], "relaxed_in": "r²SCAN+rVV10", "starting_structure": "a measured one from the Crystallography Open Database", "slab": {"atoms": 162, "thickness_A": 21.4, "surface_cell": {"a": 8.69, "b": 8.89, "gamma": 87.0}}}, "values": {"surface_energy_J_per_m2": 0.3, "cleavage_energy_meV_per_A2": 36.9, "ionisation_energy_eV": 5.58, "electron_affinity_eV": 4.13, "ionisation_energy_hse06_eV": 6.43, "electron_affinity_hse06_eV": 3.79, "gap_at_face_eV": 1.28, "empty_surface_states_below_conduction_bottom_eV": 0.17, "tensile_surface_stress_averaged_over_directions_N_per_m": 0.1, "outer_atoms_move_out_from_slab_middle_A": {"H": 0.58}}, "ground_state": {"method": "r²SCAN+rVV10", "program": "dft", "energy_above_hull_meV_per_atom": 294, "magnetic_order": "none"}, "notes_on_the_results": {"notes": ["Relaxing moves H atoms by up to 1.3 Å, so the values are of a face that has rearranged, and may no longer end as it was cut.", "The remaining notes are on the crystal's structure and ground state.", "Its volume ends 6% smaller than in the measured structure from which it began. The calculation leaves out thermal and zero-point expansion."]}, "run_times": {"this_property": ["The learned potential PET-OMat, first guess at the structure, which DFT may not use (54 atoms): 35 s on 4 vCPUs (AMD EPYC).", "The learned potential PET-OMat, screening and relaxations of candidate slabs, 6 runs: from 15 s (at most 128 atoms) to 20 min (at most 128 atoms, 8 faces) on 16 vCPUs, summing to 66 min.", "r²SCAN+rVV10 relaxation in a fixed cell, 8 runs (4 k-points, cell with vacuum): from 49 s (162 atoms, 7 steps) to 4.3 min (270 atoms, 9 steps) on 16 vCPUs, summing to 17 min.", "r²SCAN+rVV10 single point, 15 runs: from 11 s (54 atoms, 24 k-points) to 91 s (270 atoms, 4 k-points, cell with vacuum) on 16 vCPUs, summing to 10 min.", "r²SCAN+rVV10 single point with band energies, 6 runs: from 7 s (54 atoms, 18 k-points, bands at 1 k-point) to 2.8 min (162 atoms, 9 k-points, bands at 20 k-points, cell with vacuum) on 16 vCPUs, summing to 11 min.", "HSE06 single point with band energies (54 atoms, 3×3×3 k-mesh, bands at 7 k-points): 62 s on 32 vCPUs (Intel Xeon).", "HSE06 single point, 4 runs (cell with vacuum): from 82 s to 1.7 min (both of those: 162 atoms, 2 k-points) on 16 vCPUs (AMD EPYC), summing to 6.0 min.", "Together these used 30 vCPU-hours.", "These runs were for 4 cuts of its faces together."]}}